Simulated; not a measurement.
{"formula": "NiTiSnSe3", "space_group": "P2_1/m", "property": "optical response and colour of a metal", "method": {"name": "r²SCAN+rVV10", "program": "dft", "known_error": "In our tests on 21 metals, its reflectance near 633 nm missed the measured one by 4 percentage points in the median, but by 19 to 28 in copper, TiN and AuAl₂, and in an earlier test by 38 in VN."}, "notes": ["The spectrum is that of independent particles, without local fields or spin–orbit coupling. The free electrons' damping isn't calculated, but taken as 0.1 eV. The transitions between bands are smeared by 0.1 eV, and their lifetimes, which would smooth peaks and dips, are left out.", "A reflectance is a flat surface's at normal incidence, and the colour is that of its mirror reflection in daylight. They and ε are means over polarisations. The film is free-standing and has that mean ε, and the sunlight is AM1.5G. The sphere is far smaller than the wavelength, and a value for a range is a mean over photon energy.", "Local fields would change ε most for light polarised perpendicular to its layers."], "caution": "Some of these results are doubtful; see the notes after them.", "values": {"unscreened_plasma_energy_of_free_electrons_eV": null, "polarisation_of_plasmon_and_onset": "none, as they are those of the mean ε", "lowest_plasmon_eV": null, "interband_onset_eV": null, "reflectance_percent": {"450 nm": 41, "550 nm": 41, "633 nm": 40, "650 nm": 40}, "permittivity_at_633_nm": {"ε1": 9.0, "ε2": 12}, "interband_ε2": {"0.5 eV": 10, "0.75 eV": 8.6, "1 eV": 22, "1.25 eV": 22, "1.5 eV": 16, "2 eV": 12, "3 eV": 12, "5 eV": 8.7}, "colour_CIELAB": {"L*": 70, "a*": -1, "b*": 0, "C*": 1}, "sunlight_absorbed_by_an_opaque_piece_percent": 56, "daylight_through_a_10_nm_film_percent": 33, "width_of_hyperbolic_range_eV": 0.0, "absorption_of_a_small_sphere_in_water_um2_per_um3": {"400 to 700 nm": 11, "700 to 1350 nm": 4.2}, "mean_interband_ε2_from_800_to_2500_nm": 16}, "structure": {"cell": {"a": 7.536, "b": 3.652, "c": 9.602, "beta": 108.52}, "sites": [["Ni", "2e", 0.0544, 0.25, 0.1168], ["Ti", "2e", 0.6804, 0.25, 0.6552], ["Sn", "2e", 0.1942, 0.25, 0.8285], ["Se", "2e", 0.0871, 0.25, 0.3681], ["Se", "2e", 0.5659, 0.25, 0.3661], ["Se", "2e", 0.7447, 0.25, 0.9269]], "relaxed_in": "r²SCAN+rVV10", "starting_structure": "a calculated one from the Alexandria database"}, "ground_state": {"method": "r²SCAN+rVV10", "program": "dft", "energy_above_hull_meV_per_atom": 110, "magnetic_order": "none"}, "notes_on_the_results": {"notes": ["In this method it is a semimetal, whose few free carriers depend on how the Fermi level is smeared. Their plasma energy comes out about 0.5 eV (0.7 along b, 0.6 at 34° from c and 0.2 at 16° from a), which is too rough to count as a value, and the plasmon gets none either.", "Up to 8 eV, the mean ε₂ of the transitions between bands has a local peak of 26 at 1.1 eV. It is already over 1 at 0.3 eV, the lowest energy that is looked at, so no onset is given.", "At 633 nm, depending on the polarisation, the reflectance runs from 36 to 43%, a contrast of 7 points.", "The absorption of a small sphere of it in water has no strong, clear peak between 0.5 and 5 eV, but rises to 54 μm² per μm³ by 5 eV. The sphere's plasmon needs ε₁ near −3.5 and a small ε₂.", "From 3.85 eV to 5.79 eV, ε₁ is negative for one polarisation and positive for another. But to count as hyperbolic it has to be larger in size than ε₂ in both, and no such range is 0.05 eV wide. Within that stretch it comes nearest at 4.56 eV, where ε is −2.8 + 9.9i along b and 1.8 + 9.5i at 46° from a.", "The remaining notes are on the crystal's structure and ground state.", "The ground state's bands, in r²SCAN+rVV10, touch or overlap only slightly, and that functional can close a real gap."]}, "run_times": {"this_property": ["r²SCAN+rVV10 single point with independent-particle optics (12 atoms, 240 k-points, 120-point k-mesh for the optics, 184 bands, k·p interpolation between the k-points): 69 s on 16 vCPUs (Intel Xeon)."]}}